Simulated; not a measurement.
{"series": "A free film of a compound in the phase polar orthorhombic (Pca2₁) with (001) faces, 8 layers of cations thick, at its crystal's own lattice, bare", "what_changes": "the compound", "about": "These values are gathered from the members' own records, and the series may have further members that aren't given here. A pair of members is compared in the methods that have both. The methods disagree on it if two put it in opposite orders, each by more than any stated margin, and it's otherwise too close to tell if one is within that margin. Signs are counted likewise. A percentage is null where the mean size is within the margin. Agreement between methods doesn't show that they're right.", "quantities": [{"quantity": "the film's energy over the compound's usual crystal, in meV per cation", "methods_and_checks": ["Single points, in VASP unless another code is named, on r²SCAN+rVV10 structures that the learned potential PET-MAD searched, at 0 K with static nuclei. One-shot HSE06 is HSE06's energy and levels on r²SCAN+rVV10's orbitals, without self-consistency. r²SCAN+rVV10's bare surface energies, as means over Wulff shapes, against 17 measured on oxides, nearly all by calorimetry on powders: 28% off on average (our mark is 25%), and 7 are too large in size; the changes between them are 79% off (mark 50%), and 37 of 49 go the right way. This missed our marks. The measurements disagree too: monoclinic ZrO2 has 3.45 J/m² by its heat of solution (Radha et al., 2009), and 1.93 by that of adsorbing water (Drazin and Castro, 2015). r²SCAN+rVV10's shifts of the outer atoms, against 18 from diffraction on TiO2, Al2O3, MgO and ZnO: 64% off on average (our mark is 40%), and 12 are too large in size; 16 of 18 have the right sign. This missed our marks. A search with twice the effort, from another seed, found a lower form, by over 0.02 J/m², in 0 of 40 bare films that keep their phase. The largest gain was 0.00 J/m², or 0% of their mean surface energy. The records give the forms so found, but a film with no such start may have missed as much."], "members": [{"member": "HfO2", "note": "It has left its phase, as it was cut, and its middle fits the monoclinic (P2₁/c) crystal.", "r²SCAN+rVV10": 422.3, "r²SCAN": 370.0, "PBEsol": 353.1, "LDA": 407.3, "one-shot HSE06": 339.7, "HSE06": 338.8}, {"member": "ZrO2", "note": "It has left its phase, as it was cut, and its middle fits the monoclinic (P2₁/c) crystal.", "r²SCAN+rVV10": 387.0, "r²SCAN": 337.5, "PBEsol": 326.7, "LDA": 383.0, "one-shot HSE06": 315.5, "HSE06": 315.6}, {"member": "Hf0.5Zr0.5O2", "note": "It has left its phase, as it was cut, and its middle fits the monoclinic (P2₁/c) crystal.", "r²SCAN+rVV10": 408.8, "r²SCAN": 357.2, "PBEsol": 343.2, "LDA": 398.9, "one-shot HSE06": 329.4, "HSE06": 328.8}], "agreement": {"margin": 3.0, "all methods": {"on_each_member's_sign": {"agree": 3, "disagree": 0}, "on_each_pair's_order": {"agree": 3, "disagree": 0}}, "r²SCAN against r²SCAN+rVV10": {"on_each_member's_sign": {"agree": 3, "disagree": 0}, "on_each_pair's_order": {"agree": 3, "disagree": 0}, "mean_difference": -51.1, "mean_absolute_difference_as_percent_of_the_mean_size": 12.6, "mean_absolute_difference_in_changes_between_members_as_percent_of_their_mean_size": 7.9}, "PBEsol against r²SCAN+rVV10": {"on_each_member's_sign": {"agree": 3, "disagree": 0}, "on_each_pair's_order": {"agree": 3, "disagree": 0}, "mean_difference": -65.0, "mean_absolute_difference_as_percent_of_the_mean_size": 16.0, "mean_absolute_difference_in_changes_between_members_as_percent_of_their_mean_size": 25.2}, "LDA against r²SCAN+rVV10": {"on_each_member's_sign": {"agree": 3, "disagree": 0}, "on_each_pair's_order": {"agree": 3, "disagree": 0}, "mean_difference": -9.63, "mean_absolute_difference_as_percent_of_the_mean_size": 2.4, "mean_absolute_difference_in_changes_between_members_as_percent_of_their_mean_size": 31.2}, "one-shot HSE06 against r²SCAN+rVV10": {"on_each_member's_sign": {"agree": 3, "disagree": 0}, "on_each_pair's_order": {"agree": 3, "disagree": 0}, "mean_difference": -77.8, "mean_absolute_difference_as_percent_of_the_mean_size": 19.2, "mean_absolute_difference_in_changes_between_members_as_percent_of_their_mean_size": 31.4}, "HSE06 against r²SCAN+rVV10": {"on_each_member's_sign": {"agree": 3, "disagree": 0}, "on_each_pair's_order": {"agree": 3, "disagree": 0}, "mean_difference": -78.3, "mean_absolute_difference_as_percent_of_the_mean_size": 19.3, "mean_absolute_difference_in_changes_between_members_as_percent_of_their_mean_size": 34.3}}}, {"quantity": "the film's gap, in eV", "methods_and_checks": ["Single points, in VASP unless another code is named, on r²SCAN+rVV10 structures that the learned potential PET-MAD searched, at 0 K with static nuclei. One-shot HSE06 is HSE06's energy and levels on r²SCAN+rVV10's orbitals, without self-consistency. The crystals' ionisation energies in HSE06, one-shot or self-consistent, against 9 from photoemission on oxides and GaN: 7% off on average (our mark is 10%), and 3 are too large in size; the changes between them are 71% off (mark 50%), and 24 of 27 go the right way. This missed our marks. A search with twice the effort, from another seed, found a lower form, by over 0.02 J/m², in 0 of 40 bare films that keep their phase. The largest gain was 0.00 J/m², or 0% of their mean surface energy. The records give the forms so found, but a film with no such start may have missed as much. One-shot gaps are wider than self-consistent ones by 10% in TiO2, 32% in CeO2, and within 5% of them in our other compounds that had both."], "members": [{"member": "HfO2", "note": "It has left its phase, as it was cut, and its middle fits the monoclinic (P2₁/c) crystal.", "r²SCAN+rVV10": 4.23, "one-shot HSE06": 5.43, "HSE06": 5.3}, {"member": "ZrO2", "note": "It has left its phase, as it was cut, and its middle fits the monoclinic (P2₁/c) crystal.", "r²SCAN+rVV10": 3.94, "one-shot HSE06": 5.14, "HSE06": 5.02}, {"member": "Hf0.5Zr0.5O2", "note": "It has left its phase, as it was cut, and its middle fits the monoclinic (P2₁/c) crystal.", "r²SCAN+rVV10": 4.06, "one-shot HSE06": 5.27, "HSE06": 5.14}], "agreement": {"margin": 0.05, "all methods": {"on_each_member's_sign": {"agree": 3, "disagree": 0}, "on_each_pair's_order": {"agree": 3, "disagree": 0}}, "one-shot HSE06 against r²SCAN+rVV10": {"on_each_member's_sign": {"agree": 3, "disagree": 0}, "on_each_pair's_order": {"agree": 3, "disagree": 0}, "mean_difference": 1.2, "mean_absolute_difference_as_percent_of_the_mean_size": 29.5, "mean_absolute_difference_in_changes_between_members_as_percent_of_their_mean_size": 3.4}, "HSE06 against r²SCAN+rVV10": {"on_each_member's_sign": {"agree": 3, "disagree": 0}, "on_each_pair's_order": {"agree": 3, "disagree": 0}, "mean_difference": 1.08, "mean_absolute_difference_as_percent_of_the_mean_size": 26.4, "mean_absolute_difference_in_changes_between_members_as_percent_of_their_mean_size": 3.4}}}, {"quantity": "the vacuum's level beside the polarisation's negative face, over that beside its positive one, in eV", "methods_and_checks": ["Single points, in VASP unless another code is named, on r²SCAN+rVV10 structures that the learned potential PET-MAD searched, at 0 K with static nuclei. One-shot HSE06 is HSE06's energy and levels on r²SCAN+rVV10's orbitals, without self-consistency. It hasn't been checked against measurements. A search with twice the effort, from another seed, found a lower form, by over 0.02 J/m², in 0 of 40 bare films that keep their phase. The largest gain was 0.00 J/m², or 0% of their mean surface energy. The records give the forms so found, but a film with no such start may have missed as much."], "members": [{"member": "HfO2", "note": "It has left its phase, as it was cut, and its middle fits the monoclinic (P2₁/c) crystal.", "r²SCAN+rVV10": 0.0, "r²SCAN": 0.0, "PBEsol": 0.0, "LDA": 0.0}, {"member": "ZrO2", "note": "It has left its phase, as it was cut, and its middle fits the monoclinic (P2₁/c) crystal.", "r²SCAN+rVV10": 0.0, "r²SCAN": 0.0, "PBEsol": 0.0, "LDA": 0.0}, {"member": "Hf0.5Zr0.5O2", "note": "It has left its phase, as it was cut, and its middle fits the monoclinic (P2₁/c) crystal.", "r²SCAN+rVV10": 0.0, "r²SCAN": 0.0, "PBEsol": 0.0, "LDA": 0.0}], "agreement": {"margin": 0.05, "all methods": {"on_each_member's_sign": {"agree": 0, "disagree": 0, "too_close_to_tell": 3}, "on_each_pair's_order": {"agree": 0, "disagree": 0, "too_close_to_tell": 3}}, "r²SCAN against r²SCAN+rVV10": {"on_each_member's_sign": {"agree": 0, "disagree": 0, "too_close_to_tell": 3}, "on_each_pair's_order": {"agree": 0, "disagree": 0, "too_close_to_tell": 3}, "mean_difference": 0.0, "mean_absolute_difference_as_percent_of_the_mean_size": null, "mean_absolute_difference_in_changes_between_members_as_percent_of_their_mean_size": null}, "PBEsol against r²SCAN+rVV10": {"on_each_member's_sign": {"agree": 0, "disagree": 0, "too_close_to_tell": 3}, "on_each_pair's_order": {"agree": 0, "disagree": 0, "too_close_to_tell": 3}, "mean_difference": 0.0, "mean_absolute_difference_as_percent_of_the_mean_size": null, "mean_absolute_difference_in_changes_between_members_as_percent_of_their_mean_size": null}, "LDA against r²SCAN+rVV10": {"on_each_member's_sign": {"agree": 0, "disagree": 0, "too_close_to_tell": 3}, "on_each_pair's_order": {"agree": 0, "disagree": 0, "too_close_to_tell": 3}, "mean_difference": 0.0, "mean_absolute_difference_as_percent_of_the_mean_size": null, "mean_absolute_difference_in_changes_between_members_as_percent_of_their_mean_size": null}}}]}